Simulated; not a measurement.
{"formula": "NaInSe2", "space_group": "R-3m", "property": "relaxed structure and ground state", "method": {"name": "r²SCAN", "program": "ABINIT 10.8.3", "in_general": "The crystal is relaxed with density functional theory in ABINIT, a plane-wave PAW code, using r²SCAN, a meta-GGA functional, with spin. DFT starts from a learned potential's guess (PET-MAD or PET-OMat) where that lies near the starting structure, and from the starting structure too where the guess goes far. A few collinear magnetic orders are tried wherever a moment survives, and the relaxation keeps the starting symmetry unless such an order lowers it. All this is at 0 K, for perfectly ordered crystals, without zero-point energy, spin–orbit coupling, a Hubbard U or long-range dispersion forces. ABINIT's PAW files are the JTH set, which was made with PBE."}, "structure": {"cell": {"a": 3.995, "c": 20.933}, "sites": [["Na", "3a", 0, 0, 0], ["In", "3b", 0, 0, 0.5], ["Se", "6c", 0, 0, 0.2404]], "relaxed_in": "r²SCAN", "starting_structure": "a measured one from the Crystallography Open Database", "before_relaxation": {"space_group": "R-3m", "cell": {"a": 3.972, "c": 20.89}, "sites": [["Na", "3a", 0, 0, 0], ["In", "3b", 0, 0, 0.5], ["Se", "6c", 0, 0, 0.24]]}}, "values": {"volume_Å3_per_atom": 24.11, "density_g_per_cm3": 5.09, "formation_energy_eV_per_atom": -1.006, "band_gap_eV": 1.47, "least_direct_gap_eV": 1.71, "magnetic_order": "none"}, "measured": ["Measured at an unlisted temperature: a = 3.972 Å and c = 20.890 Å (Hoppe et al., Zeitschrift für anorganische und allgemeine Chemie 309, 49, 1961; COD 1537426). The relaxed volume is 1.4% larger. In the measured cell, the relaxed fractional coordinates put every atom within 0.01 Å of its measured place."], "notes_on_the_results": {"notes": ["Relaxed NaInSe₂: space group R-3m, 4 atoms in the primitive cell, 24.11 Å³ per atom, 5.09 g/cm³", "Neighbours: Na has 6 Se at 3.02 Å [NaSe₆ octahedron, angles 83 to 97°]. In has 6 Se at 2.78 Å [InSe₆ octahedron]. Se has 3 In at 2.78 Å and 3 Na at 3.02 Å. The shortest Na–Na distance is 4.00 Å and In–In 4.00 Å.", "Formation energy: −1.006 eV per atom, from bcc Na (space group Im-3m), fcc In (space group Fm-3m) and trigonal Se (space group P3_121).", "Magnetism: no moments survive from a start with parallel spins.", "Band gap (r²SCAN): 1.47 eV, indirect, from a point near k = (0, 0.13, 1.07) to the zone-boundary point k = (0, 0.5, 1). The least direct gap is 1.71 eV, at the zone-boundary point k = (0, 0.5, 1). Here k is in the reciprocal axes of the conventional cell."]}, "run_times": {"this_calculation": ["ABINIT, r²SCAN single point, 2 runs (4 atoms): 76 s (64 k-points, spin-polarised, light settings) and 87 s (242 k-points) on 16 vCPUs (AMD EPYC).", "The learned potential PET-OMat, finite-difference Hessian to precondition DFT's relaxation (4 atoms): 7 s on 4 vCPUs (AMD EPYC).", "ABINIT, r²SCAN relaxation (4 atoms, 64 k-points, 3 steps): 2.1 min on 16 vCPUs (AMD EPYC).", "ABINIT, r²SCAN single point with band energies (4 atoms, 108 k-points, bands at 160 k-points): 79 s on 16 vCPUs (Intel Xeon).", "Together these used 99 vCPU-minutes."]}}